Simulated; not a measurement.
{"material": "amorphous Al₀.₆Be₀.₄O₁.₃ on GaN", "family": "amorphous insulators on GaN and silicon carbide", "design": {"channel": "GaN", "host": "Al", "guest": "Be", "share": 0.4, "nitrogen": 0}, "what": "one cell of amorphous Al₀.₆Be₀.₄O₁.₃", "formula": "Al34Be23O74", "method": "Quenched from the melt with the learned potential PET-MAD, which also gave the vibrations, and relaxed with its cell in r²SCAN (our DFT code). The gap with vibrations is from one snapshot, so its difference from the gap at rest is noisy. A gap is at Γ. It passes over one filled level for every 20 anions, and up to as many empty ones that are spread over fewer than ten atoms. The optical permittivity is from r²SCAN in VASP.", "check_against_measurements": {"summary": "Barriers for holes were compared with 18 photoemission values from three groups, mostly of simple oxides on GaN. A change of insulator within one group's values was 0.63 eV off, against 1.03 eV for predicting no change, but among the metal oxides alone it was hardly better than predicting no change. Barriers for electrons failed the same check (1.6 eV off, no better than no change), and oxynitrides, the interface's own dipole and the other properties are unchecked.", "properties": {"barrier for holes": {"bar": "missed, with an error in a change of 0.63 eV, where 0.5 was allowed and predicting no change gives 1.03", "least_change_taken_as_resolved": "0.65 eV"}}, "failed": {"barrier for electrons": "an error in a change of 1.63 eV, against a bar of 0.50 and 1.60 for predicting no change"}}, "known_limit": "Against 12 measured cases on GaN and SiC, ten of this method's conduction edges were within about 0.8 eV, as often high as low. MgO's was about 3 eV too low, and that of an oxide of Al and Ti 1.5 eV too high. So a change in the barrier for electrons between insulators was no better than predicting none.", "caveats": ["By our own rule, a cell is partly crystallised if its cations' strongest Bragg peak is over half a perfect crystal's. Glassy ones have 0.15 to 0.4 of it, and some lie between.", "The hybrid's gaps of these glasses can miss those of real films by about 2 eV either way. Silica's is 9.9 eV against a measured 8.9 (Afanas'ev and Stesmans, 2000), and MgO's barriers on GaN are 2.3 eV for holes and 0.1 for electrons, against a measured 1.2 and 2.8 (Supardan and colleagues, 2019)."], "quench_ps": 14.1, "partly_crystallised": false, "density_g_cm3": 2.737, "optical_permittivity_zz": 2.653, "gap_ev": {"r2scan": 4.668, "hse06": 5.775, "dielectric_dependent_pbe0": 7.796, "dielectric_dependent_pbe0_with_vibrations": 7.552}, "cations": {"Al": {"anions_around": 4.353, "median_bond_angstrom": 1.795}, "Be": {"anions_around": 3.348, "median_bond_angstrom": 1.569}}, "largest_force_left_ev_angstrom": 0.045, "structure_from_learned_potential": {"lattice_angstrom": [[11.16, 0.0, 0.0], [0.0, 11.16, 0.0], [0.0, 0.0, 11.16]], "sites_fractional": [["O", 0.5625, 0.3434, 0.3352], ["Be", 0.9543, 0.1327, 0.6819], ["O", 0.9504, 0.3506, 0.5338], ["O", 0.2598, 0.6891, 0.0832], ["Be", 0.5901, 0.3185, 0.4783], ["O", 0.6514, 0.1238, 0.048], ["Al", 0.6108, 0.0088, 0.4727], ["O", 0.3895, 0.5259, 0.2027], ["Al", 0.4379, 0.4491, 0.3384], ["O", 0.5571, 0.3287, 0.0061], ["O", 0.6723, 0.7353, 0.7881], ["Be", 0.079, 0.2781, 0.3018], ["O", 0.256, 0.7158, 0.5342], ["O", 0.2874, 0.0863, 0.302], ["Al", 0.5229, 0.6127, 0.1998], ["Be", 0.5694, 0.9989, 0.7191], ["O", 0.5955, 0.922, 0.6], ["O", 0.9744, 0.0506, 0.5638], ["O", 0.3607, 0.2863, 0.7895], ["Al", 0.4782, 0.9318, 0.9534], ["O", 0.1216, 0.8882, 0.8683], ["Al", 0.3313, 0.2179, 0.2253], ["O", 0.7356, 0.7186, 0.3882], ["Be", 0.0729, 0.3838, 0.8694], ["O", 0.6986, 0.3949, 0.5147], ["O", 0.7384, 0.6507, 0.1448], ["Be", 0.4765, 0.1836, 0.5704], ["Be", 0.3269, 0.7999, 0.1165], ["Al", 0.2036, 0.6085, 0.4301], ["O", 0.7973, 0.4541, 0.7262], ["O", 0.3398, 0.8707, 0.0004], ["Al", 0.3967, 0.1289, 0.8029], ["O", 0.8817, 0.5856, 0.4859], ["Al", 0.8275, 0.519, 0.1773], ["Al", 0.681, 0.5694, 0.7539], ["Be", 0.0161, 0.1064, 0.4448], ["O", 0.4422, 0.0887, 0.948], ["O", 0.5424, 0.7674, 0.2288], ["Al", 0.8686, 0.9363, 0.5349], ["Al", 0.812, 0.3478, 0.6089], ["O", 0.2569, 0.8968, 0.6678], ["Be", 0.7251, 0.3459, 0.2731], ["Al", 0.3771, 0.8129, 0.7287], ["Al", 0.4379, 0.3956, 0.705], ["O", 0.8517, 0.8991, 0.9465], ["Be", 0.6796, 0.6186, 0.0189], ["O", 0.1097, 0.67, 0.325], ["O", 0.0692, 0.0673, 0.0201], ["O", 0.4769, 0.3313, 0.5689], ["Al", 0.9936, 0.9752, 0.9159], ["O", 0.4832, 0.165, 0.2153], ["O", 0.4884, 0.9597, 0.3811], ["O", 0.9718, 0.5556, 0.1283], ["O", 0.4672, 0.9204, 0.7957], ["Al", 0.2128, 0.7656, 0.9413], ["O", 0.2156, 0.318, 0.5988], ["Al", 0.7005, 0.7741, 0.2462], ["Be", 0.1964, 0.9655, 0.7722], ["Al", 0.2638, 0.2456, 0.4686], ["Be", 0.0728, 0.4827, 0.1915], ["Al", 0.1992, 0.2519, 0.7646], ["Al", 0.7612, 0.8699, 0.8138], ["Al", 0.8005, 0.0619, 0.283], ["O", 0.3298, 0.516, 0.6774], ["O", 0.5474, 0.5877, 0.0415], ["Be", 0.5812, 0.2058, 0.3119], ["Al", 0.9841, 0.4759, 0.4461], ["O", 0.3365, 0.8526, 0.2415], ["O", 0.7382, 0.9214, 0.2146], ["O", 0.7607, 0.9986, 0.4336], ["O", 0.8616, 0.0713, 0.1245], ["Be", 0.8586, 0.7115, 0.4478], ["Al", 0.7842, 0.1394, 0.805], ["O", 0.5779, 0.1633, 0.4645], ["O", 0.5084, 0.1234, 0.6937], ["O", 0.2417, 0.0957, 0.7836], ["Be", 0.2548, 0.3682, 0.0192], ["Al", 0.4973, 0.4661, 0.9515], ["Al", 0.3806, 0.6242, 0.5699], ["Be", 0.0346, 0.5524, 0.9992], ["O", 0.472, 0.7312, 0.6323], ["O", 0.7937, 0.4649, 0.3213], ["O", 0.5429, 0.4798, 0.7941], ["O", 0.9711, 0.4453, 0.9283], ["Be", 0.0672, 0.2848, 0.5753], ["O", 0.5681, 0.5587, 0.3436], ["O", 0.7381, 0.5473, 0.9178], ["Al", 0.225, 0.948, 0.2872], ["O", 0.9271, 0.0651, 0.8051], ["Al", 0.6371, 0.7694, 0.6311], ["O", 0.6883, 0.0143, 0.8011], ["O", 0.0851, 0.9185, 0.2196], ["Be", 0.1195, 0.1943, 0.0365], ["O", 0.3072, 0.7065, 0.8221], ["O", 0.1519, 0.4393, 0.7709], ["O", 0.8086, 0.8528, 0.655], ["Be", 0.2228, 0.8478, 0.5454], ["O", 0.814, 0.2017, 0.6658], ["Al", 0.8283, 0.4248, 0.8764], ["O", 0.0457, 0.4127, 0.3089], ["O", 0.1785, 0.4596, 0.1057], ["Al", 0.7364, 0.979, 0.0594], ["O", 0.9548, 0.0823, 0.3262], ["O", 0.7846, 0.2711, 0.9002], ["Al", 0.2456, 0.5572, 0.8357], ["Be", 0.2819, 0.5562, 0.1147], ["O", 0.12, 0.6292, 0.9177], ["O", 0.0511, 0.2311, 0.7042], ["O", 0.938, 0.824, 0.442], ["O", 0.122, 0.5136, 0.5233], ["O", 0.7209, 0.2013, 0.282], ["O", 0.6167, 0.8877, 0.0047], ["O", 0.3578, 0.1291, 0.5098], ["O", 0.6641, 0.6157, 0.5935], ["Al", 0.0597, 0.8158, 0.3467], ["Al", 0.0128, 0.0646, 0.1731], ["O", 0.3361, 0.4756, 0.9467], ["Al", 0.7097, 0.5496, 0.4426], ["Al", 0.4906, 0.1903, 0.0567], ["O", 0.3328, 0.2633, 0.0776], ["Al", 0.707, 0.2684, 0.0377], ["O", 0.1716, 0.9018, 0.4289], ["O", 0.1523, 0.2867, 0.9331], ["O", 0.1083, 0.2134, 0.4331], ["Be", 0.3918, 0.0593, 0.3976], ["O", 0.1045, 0.2081, 0.1819], ["O", 0.3191, 0.3247, 0.3419], ["Be", 0.1939, 0.4545, 0.6318], ["O", 0.7632, 0.3814, 0.1273], ["Be", 0.4642, 0.8621, 0.2877], ["O", 0.352, 0.5428, 0.4383]]}, "structure_after_r2scan": {"lattice_angstrom": [[11.435, 0.14, -0.154], [0.14, 10.962, 0.083], [-0.154, 0.083, 11.176]], "sites_fractional": [["O", 0.5356, 0.3397, 0.3482], ["Be", 0.953, 0.1403, 0.6877], ["O", 0.9528, 0.3486, 0.5364], ["O", 0.2441, 0.6984, 0.089], ["Be", 0.5869, 0.3217, 0.4811], ["O", 0.6502, 0.1195, 0.049], ["Al", 0.6191, 0.0041, 0.4737], ["O", 0.3868, 0.5351, 0.2018], ["Al", 0.4296, 0.4563, 0.3412], ["O", 0.5595, 0.3293, 0.0122], ["O", 0.6786, 0.736, 0.7762], ["Be", 0.0832, 0.2819, 0.2936], ["O", 0.2416, 0.7141, 0.5432], ["O", 0.2969, 0.0885, 0.302], ["Al", 0.5194, 0.6139, 0.1971], ["Be", 0.573, 0.9938, 0.7224], ["O", 0.6042, 0.916, 0.6031], ["O", 0.9824, 0.0651, 0.5659], ["O", 0.3656, 0.2828, 0.7922], ["Al", 0.4844, 0.9239, 0.9582], ["O", 0.1211, 0.8895, 0.8717], ["Al", 0.3482, 0.2234, 0.2332], ["O", 0.7383, 0.7158, 0.3807], ["Be", 0.0609, 0.3641, 0.8439], ["O", 0.7013, 0.3932, 0.5021], ["O", 0.7412, 0.6537, 0.1364], ["Be", 0.4818, 0.1835, 0.5725], ["Be", 0.3214, 0.8042, 0.1184], ["Al", 0.1974, 0.6112, 0.431], ["O", 0.7904, 0.4516, 0.7232], ["O", 0.3497, 0.8629, 0.9996], ["Al", 0.4005, 0.1207, 0.8047], ["O", 0.8816, 0.5817, 0.4848], ["Al", 0.8324, 0.5204, 0.1656], ["Al", 0.6783, 0.5664, 0.7519], ["Be", 0.0164, 0.116, 0.4414], ["O", 0.4463, 0.0844, 0.9524], ["O", 0.5422, 0.7705, 0.224], ["Al", 0.8812, 0.9434, 0.539], ["Al", 0.8121, 0.351, 0.6025], ["O", 0.2517, 0.8991, 0.6739], ["Be", 0.7603, 0.3398, 0.2585], ["Al", 0.3703, 0.8134, 0.7392], ["Al", 0.4416, 0.3932, 0.711], ["O", 0.8538, 0.8963, 0.9457], ["Be", 0.6761, 0.6221, 0.0144], ["O", 0.1044, 0.676, 0.3253], ["O", 0.0596, 0.0689, 0.0186], ["O", 0.4873, 0.3323, 0.5794], ["Al", 0.9904, 0.9727, 0.9169], ["O", 0.493, 0.1601, 0.2197], ["O", 0.4946, 0.9547, 0.3858], ["O", 0.9709, 0.5518, 0.111], ["O", 0.4692, 0.9163, 0.7983], ["Al", 0.2064, 0.7609, 0.9414], ["O", 0.2063, 0.3028, 0.6029], ["Al", 0.6977, 0.7739, 0.2386], ["Be", 0.1932, 0.968, 0.7776], ["Al", 0.2564, 0.2408, 0.4657], ["Be", 0.0716, 0.4835, 0.1837], ["Al", 0.2085, 0.2541, 0.776], ["Al", 0.7739, 0.8671, 0.8038], ["Al", 0.8001, 0.0614, 0.2835], ["O", 0.3282, 0.5083, 0.6751], ["O", 0.5481, 0.5881, 0.0415], ["Be", 0.584, 0.2128, 0.3157], ["Al", 0.9869, 0.4746, 0.4438], ["O", 0.3357, 0.8548, 0.2449], ["O", 0.7399, 0.9222, 0.2153], ["O", 0.7657, 0.9994, 0.4371], ["O", 0.8571, 0.0731, 0.1238], ["Be", 0.8592, 0.7123, 0.4452], ["Al", 0.7829, 0.1374, 0.8002], ["O", 0.5833, 0.1601, 0.4714], ["O", 0.5082, 0.1186, 0.697], ["O", 0.2462, 0.0947, 0.7894], ["Be", 0.2562, 0.3676, 0.0239], ["Al", 0.4935, 0.4669, 0.9543], ["Al", 0.3693, 0.6241, 0.5738], ["Be", 0.028, 0.547, 0.9817], ["O", 0.4572, 0.7318, 0.6375], ["O", 0.795, 0.4668, 0.3094], ["O", 0.5405, 0.4826, 0.7984], ["O", 0.97, 0.4392, 0.909], ["Be", 0.0633, 0.2949, 0.6014], ["O", 0.5665, 0.5586, 0.3398], ["O", 0.7358, 0.5457, 0.9166], ["Al", 0.2254, 0.9536, 0.2904], ["O", 0.9263, 0.0684, 0.8064], ["Al", 0.6111, 0.7594, 0.6306], ["O", 0.6916, 0.0112, 0.8003], ["O", 0.0871, 0.9272, 0.2213], ["Be", 0.1117, 0.196, 0.0341], ["O", 0.3016, 0.7025, 0.8254], ["O", 0.1558, 0.4362, 0.7672], ["O", 0.8446, 0.8659, 0.6668], ["Be", 0.2152, 0.8505, 0.5515], ["O", 0.8167, 0.2039, 0.6639], ["Al", 0.8248, 0.4204, 0.8748], ["O", 0.0405, 0.4175, 0.3036], ["O", 0.1829, 0.4597, 0.112], ["Al", 0.7383, 0.9752, 0.0571], ["O", 0.9502, 0.0836, 0.3264], ["O", 0.7765, 0.2673, 0.8965], ["Al", 0.2415, 0.5518, 0.8374], ["Be", 0.2726, 0.5637, 0.1245], ["O", 0.1186, 0.6244, 0.9135], ["O", 0.0454, 0.2492, 0.7322], ["O", 0.9392, 0.8264, 0.4416], ["O", 0.1251, 0.506, 0.5191], ["O", 0.7211, 0.2081, 0.2837], ["O", 0.6227, 0.8783, 0.0077], ["O", 0.3648, 0.133, 0.5089], ["O", 0.652, 0.6118, 0.5872], ["Al", 0.0576, 0.8256, 0.3479], ["Al", 0.0063, 0.0712, 0.1717], ["O", 0.3365, 0.4726, 0.9463], ["Al", 0.7074, 0.5495, 0.432], ["Al", 0.4945, 0.1875, 0.0605], ["O", 0.3412, 0.2651, 0.084], ["Al", 0.7072, 0.2631, 0.0355], ["O", 0.1706, 0.9078, 0.4311], ["O", 0.1573, 0.2874, 0.936], ["O", 0.1126, 0.2092, 0.4159], ["Be", 0.3999, 0.0584, 0.4007], ["O", 0.0913, 0.2133, 0.1741], ["O", 0.3086, 0.3307, 0.3436], ["Be", 0.1987, 0.4482, 0.6307], ["O", 0.7825, 0.3722, 0.1179], ["Be", 0.4641, 0.8625, 0.288], ["O", 0.3478, 0.5538, 0.4364]]}, "run_times": ["r²SCAN and HSE06 on the channel's crystal in our DFT code (4 atoms): 11 s on 16 vCPUs (Intel Xeon).", "melt, quench and vibrations of the glass with PET-MAD, 6 runs (131 atoms): 3,506 to 3,653 s each on 4 vCPUs (AMD EPYC).", "r²SCAN relaxation of the glass in our DFT code, 6 runs (131 atoms): 141 to 347 s each on 16 vCPUs (AMD EPYC, Intel Xeon).", "levels of the glass in our DFT code, once with HSE06 and twice with dielectric-dependent PBE0, 6 runs (131 atoms): 194 to 247 s each on 16 vCPUs (AMD EPYC, Intel Xeon).", "melt and quench of the insulator on the channel with PET-MAD, 10 runs (315 atoms): 1,652 to 4,198 s each on 16 vCPUs (AMD EPYC).", "r²SCAN relaxation of the stack in our DFT code, 10 runs (405 atoms): 335 to 1,091 s each on 16 vCPUs (AMD EPYC, Intel Xeon)."]}